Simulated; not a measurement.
{"series": "Guests making the same hops into vacancies of amorphous Hf₄₁Si₁₁N₄₈, in which only the guest changes", "guest": "Al", "host": "amorphous Hf₄₁Si₁₁N₄₈", "what": "One Al atom on a site of Hf, hopping into a vacancy of that site's element beside it. A real glass needn't diffuse by vacancies, which can close up, above all when it's warm.", "method": "Plane-wave PAW DFT in our DFT code, in neutral cells at the host's own lattice, with a Gaussian smearing of 0.1 eV and no vibrational terms. r²SCAN relaxed the atoms to about 0.025 eV/Å, and ran climbing-image elastic bands to 0.06, at the one k-point (¼, ¼, ¼) and without the program's default test that a top has only one unstable direction. Its energies are single points with a search for lower electronic states, on a shifted 2×2×2 mesh, with a smooth cutoff centred on 510 eV, and are extrapolated to no smearing. PBEsol and RPBE have the same structures, scaled to the host's volume in that functional, with no relaxation or search of their own, so a very low barrier can come out negative. They start from r²SCAN's state, or for a foreign guest from V to Ni afresh, with a moment on it.", "search": "The learned potential PET-MAD-S 1.6 tried 24 random vacancies, each with up to three of its nearest like atoms. 21 stayed open at both ends of a hop with a barrier, and each took its easiest such hop. r²SCAN ran 12 of them for the host's own atom, and these are among those that it confirmed. So they aren't a fair sample of all its sites, and probably favour that atom over a guest. A guest starts from that atom's band. The potential also relaxed three bowed paths for it, and r²SCAN ran the lowest that went another way, if that was about as low. Other neighbours' hops, and the vacancy's way back round the guest, weren't tried.", "definitions": "The substitution energy is that of exchanging a host atom for the guest, with both elements as reservoirs. It and the binding count from any lower state to which the host relaxed once its atom was put back (host_settled_by_eV). A vacancy's formation energy is against its own element too. The binding is positive where the guest makes the vacancy cheaper to form. The barrier is the path's top over its start. The activation over the host's own atom is the guest's barrier, less that atom's on the same hop and less the binding. An element's reference is its crystal, relaxed in each functional: face-centred cubic Al; hexagonal close-packed Hf. A rate is (kT/h) exp(−barrier/kT), with that prefactor assumed, for a guest that is already at the start. It ignores the hop back, and so is no rate of diffusion. Neighbours lie within 0.45 Å of the sum of the two covalent radii. Charges and volumes are Bader's, and are null where the program warned of unstable basins at or beside the guest, and for Be, whose charges proved erratic. Moments are Hirshfeld's, and in a host that is otherwise no magnet a small one on the cell alone may be an artefact. atoms_near lists those within 3.6 Å of the guest, by their x, y and z from it in Å. band is at the one k-point, and gives each image's distance of the guest from its start in Å, and its energy in eV. Of the other bands, an unfinished one was usually stopped as too high, so its top is no saddle, and one to no well ends under 0.05 eV below its top. band's_warnings are the program's own codes. estimated_change_at_a_relaxed_volume_eV comes from the pressures and the bulk modulus, and isn't included in any value.", "lab_check": "This sort of host hasn't been checked. In metallic glasses, changes between guests in the main method's mean activation over the host's own atom missed those in measured activation energies of diffusion by 105% of their size.", "known_errors": "Sites differ, and one guest's barriers in one host scatter by a median 60% of their mean. A missed path leaves a barrier too high. Twice as many bowed paths from another seed moved 48 barriers by a mean of 0.000 eV (0.0% of their mean size). Going from the one k-point to the mesh moved 1309 barriers of voids and vacancies by a mean of 0.05 eV (5% of their mean size), and a 3×3×3 mesh then moved 16 voids' barriers by a mean of 0.02 eV (1% of their mean size). VASP's r²SCAN, on the same structures, differed from 23 barriers by a mean of 0.005 eV (0.5% of their mean size). The test of a top's order left 13 voids' barriers unchanged, 12 of them in metallic glasses. Three more, in trial cells of nitrides, gave no comparison, as the repeat found a lower start. No larger cell was tried.", "the_host": {"cells": "3 periodic cells with no surface, chosen from four or five for a low energy and no strong Bragg peak, though so small a cell can be partly ordered or demixed. Learned potentials quenched them from the melt (NEP89, under 1 GPa, at about 600 K/ps; PET-MAD-S 1.6 at about 300 K/ps), with springs to keep hot anions from pairing. The learned PET-MAD-S 1.6 annealed each briefly and kept whichever of 430 or more local disturbances, swaps of unlike atoms among them, lowered it, and r²SCAN relaxed it to about zero stress. Such a glass can still settle further, and a deposited film can be more porous, less pure or crystalline.", "atoms_in_a_cell": {"Hf": 46, "N": 54, "Si": 12}, "in_r²SCAN_without_spin": {"density_g_cm3": 9.89, "one_cell's_rough_bulk_modulus_GPa": 170, "states_at_the_Fermi_level_per_eV_and_atom": 0.15, "mean_Bader_charges_e": {"Hf": 2.19, "N": -1.85, "Si": -0.09}}}, "over_the_hops": {"on_Hf_sites": {"substitution_energy_eV": {"count": 4, "mean": {"r²SCAN": 1.81, "PBEsol": 1.92, "RPBE": 1.63}, "r²SCAN's_range": [1.51, 2.31], "r²SCAN's_standard_error": 0.18, "methods'_agreement_beyond_0.05_eV": {"on_each_member's_sign": {"agree": 4, "disagree": 0}, "on_each_pair's_order": {"agree": 5, "disagree": 0, "too_close_to_tell": 1}}}, "binding_to_the_vacancy_eV": {"count": 2, "mean": {"r²SCAN": -0.09, "PBEsol": -0.06, "RPBE": -0.1}, "r²SCAN's_range": [-0.12, -0.06], "r²SCAN's_standard_error": 0.03, "methods'_agreement_beyond_0.05_eV": {"on_each_member's_sign": {"agree": 1, "disagree": 0, "too_close_to_tell": 1}, "on_each_pair's_order": {"agree": 0, "disagree": 1}}}, "barrier_eV": {"count": 3, "mean": {"r²SCAN": 0.63, "PBEsol": 0.67, "RPBE": 0.62}, "r²SCAN's_range": [0.24, 0.95], "r²SCAN's_standard_error": 0.21, "methods'_agreement_beyond_0.05_eV": {"on_each_member's_sign": {"agree": 3, "disagree": 0}, "on_each_pair's_order": {"agree": 3, "disagree": 0}}}, "activation_over_the_host's_own_atom_eV": {"count": 2, "mean": {"r²SCAN": -1.17, "PBEsol": -1.15, "RPBE": -1.04}, "r²SCAN's_range": [-1.83, -0.51], "r²SCAN's_standard_error": 0.66, "methods'_agreement_beyond_0.05_eV": {"on_each_member's_sign": {"agree": 2, "disagree": 0}, "on_each_pair's_order": {"agree": 1, "disagree": 0}}}}}, "hops": [{"hop": 1, "cell": 1, "between_sites_of": "Hf", "no_barrier": "From both sites the guest relaxed to within 1 Å of one place, so it makes no hop between them.", "no_binding": "The guest's places with and without the vacancy are 1.9 Å apart, so the difference between two sites would count as binding.", "doubts": ["At the start, the guest lies over 1 Å from its place in the hop of the host's own atom."], "substitution_energy_eV": {"r²SCAN": 2.31, "PBEsol": 2.29, "RPBE": 2.13}, "barrier_of_the_host's_own_atom_eV": {"r²SCAN": 1.19, "PBEsol": 1.19, "RPBE": 1.15}, "vacancy's_formation_energy_with_no_guest_eV": {"r²SCAN": 2.81, "PBEsol": 3.36, "RPBE": 2.31}, "in_r²SCAN": {"with_no_vacancy": {"distance_from_the_site_Å": 0.5, "neighbours": {"Hf": {"count": 5, "shortest_Å": 2.95, "mean_Å": 3.06}, "N": {"count": 3, "shortest_Å": 1.92, "mean_Å": 1.96}, "Si": {"count": 1, "shortest_Å": 2.57, "mean_Å": 2.57}}, "charge_e": 2.38, "volume_Å³": 4.7, "moment_μB": 0.0}, "at_the_start": {"neighbours": {"Hf": {"count": 4, "shortest_Å": 3.16, "mean_Å": 3.24}, "N": {"count": 4, "shortest_Å": 1.85, "mean_Å": 1.94}, "Si": {"count": 1, "shortest_Å": 2.68, "mean_Å": 2.68}}, "charge_e": 2.5, "volume_Å³": 4.5, "moment_μB": 0.0, "atoms_near": "N 0.00 -1.85 -0.14; N -0.36 1.76 0.76; N -1.48 0.48 -1.19; N 1.82 -0.14 0.76; Si -1.84 1.93 -0.29; N 0.91 2.13 -2.03; Hf 2.16 -2.23 0.54; N -0.35 -1.12 2.98; Hf 1.45 0.02 2.88; Hf 0.92 3.11 -0.27; Si -0.67 -3.05 0.94; Hf -0.65 0.93 -3.10; N 1.90 -0.54 -2.68; Hf -0.76 -2.76 -1.87"}}}, {"hop": 2, "cell": 1, "between_sites_of": "Hf", "barrier_eV": {"r²SCAN": 0.71, "PBEsol": 0.69, "RPBE": 0.69}, "end_over_start_eV": {"r²SCAN": -0.69, "PBEsol": -0.94, "RPBE": -0.58}, "substitution_energy_eV": {"r²SCAN": 1.51, "PBEsol": 1.74, "RPBE": 1.41}, "binding_to_the_vacancy_eV": {"r²SCAN": -0.12, "PBEsol": -0.17, "RPBE": -0.07}, "activation_over_the_host's_own_atom_eV": {"r²SCAN": -0.51, "PBEsol": -0.49, "RPBE": -0.6}, "barrier_of_the_host's_own_atom_eV": {"r²SCAN": 1.35, "PBEsol": 1.35, "RPBE": 1.36}, "vacancy's_formation_energy_with_no_guest_eV": {"r²SCAN": 2.23, "PBEsol": 2.63, "RPBE": 1.91}, "log10_of_the_hop's_rate_per_s": {"100 °C": {"r²SCAN": 3.2, "PBEsol": 3.5, "RPBE": 3.6, "spread": 0.4}, "400 °C": {"r²SCAN": 7.8, "PBEsol": 8.0, "RPBE": 8.0, "spread": 0.2}}, "in_r²SCAN": {"with_no_vacancy": {"distance_from_the_site_Å": 0.6, "neighbours": {"Hf": {"count": 6, "shortest_Å": 2.9, "mean_Å": 3.08}, "N": {"count": 2, "shortest_Å": 1.97, "mean_Å": 2.0}, "Si": {"count": 2, "shortest_Å": 2.62, "mean_Å": 2.62}}, "charge_e": 1.61, "volume_Å³": 10.1, "moment_μB": 0.0}, "at_the_start": {"neighbours": {"Hf": {"count": 5, "shortest_Å": 2.87, "mean_Å": 3.05}, "N": {"count": 2, "shortest_Å": 1.93, "mean_Å": 1.96}, "Si": {"count": 2, "shortest_Å": 2.5, "mean_Å": 2.54}}, "charge_e": 2.05, "volume_Å³": 7.7, "moment_μB": 0.0, "atoms_near": "N -0.94 1.08 -1.30; N -1.69 -0.93 0.41; Si 1.44 -1.27 -1.59; Si -0.52 1.76 1.83; Hf -2.09 -1.11 -1.62; N 1.68 2.22 -0.72; Hf -2.75 1.11 0.47; Hf 0.38 0.71 -2.95; Hf -0.35 3.05 -0.61; Hf -1.47 -0.80 2.70; N 3.04 -0.02 0.96; Hf 2.79 -2.00 0.53; Hf 2.57 2.08 1.33"}, "at_the_top": {"neighbours": {"Hf": {"count": 3, "shortest_Å": 2.86, "mean_Å": 2.99}, "N": {"count": 1, "shortest_Å": 1.91, "mean_Å": 1.91}, "Si": {"count": 2, "shortest_Å": 2.55, "mean_Å": 2.58}}, "charge_e": 1.61, "volume_Å³": 11.5, "moment_μB": 0.1, "cell's_moment_μB": 0.5, "atoms_near": "N 1.90 0.21 0.05; Si -1.34 1.99 0.87; Si 0.39 -0.97 -2.38; Hf 1.94 -2.03 -0.54; N -0.71 -0.92 2.65; Hf 1.62 2.45 0.41; N -2.95 -0.58 -0.40; Hf -2.53 -0.56 1.80; N 0.74 2.62 -1.68; N -2.00 1.37 -2.30; N 1.45 -2.65 1.49; Hf 2.26 1.10 -2.34"}, "moving_most_across_the_top": "the guest", "at_the_end": {"neighbours": {"Hf": {"count": 5, "shortest_Å": 2.9, "mean_Å": 3.07}, "N": {"count": 4, "shortest_Å": 1.92, "mean_Å": 1.98}, "Si": {"count": 1, "shortest_Å": 2.74, "mean_Å": 2.74}}, "charge_e": 2.44, "volume_Å³": 4.4, "moment_μB": 0.0}, "jump_Å": 3.58, "neighbours_left_behind": 9, "other_atoms_that_moved_over_1_Å": [], "band": [[0.0, 0.0], [0.3, 0.18], [0.8, 0.26], [0.9, 0.58], [1.3, 0.71], [2.0, 0.3], [2.7, -0.15], [2.8, -0.35], [3.1, -0.43], [3.4, -0.6], [3.6, -0.69]], "moved_with_spin": false, "rise_in_the_cell's_pressure_from_start_to_top_GPa": -0.03, "estimated_change_at_a_relaxed_volume_eV": {"barrier": 0.0}}}, {"hop": 3, "cell": 2, "between_sites_of": "Hf", "barrier_eV": {"r²SCAN": 0.95, "PBEsol": 0.96, "RPBE": 0.93}, "end_over_start_eV": {"r²SCAN": -0.54, "PBEsol": -0.52, "RPBE": -0.34}, "substitution_energy_eV": {"r²SCAN": 1.85, "PBEsol": 1.88, "RPBE": 1.62}, "binding_to_the_vacancy_eV": {"r²SCAN": -0.06, "PBEsol": 0.05, "RPBE": -0.14}, "activation_over_the_host's_own_atom_eV": {"r²SCAN": -1.83, "PBEsol": -1.81, "RPBE": -1.47}, "barrier_of_the_host's_own_atom_eV": {"r²SCAN": 2.84, "PBEsol": 2.73, "RPBE": 2.54}, "log10_of_the_hop's_rate_per_s": {"100 °C": {"r²SCAN": 0.0, "PBEsol": -0.1, "RPBE": 0.3, "spread": 0.4}, "400 °C": {"r²SCAN": 6.0, "PBEsol": 5.9, "RPBE": 6.2, "spread": 0.3}}, "in_r²SCAN": {"with_no_vacancy": {"distance_from_the_site_Å": 0.2, "neighbours": {"Hf": {"count": 5, "shortest_Å": 3.04, "mean_Å": 3.25}, "N": {"count": 3, "shortest_Å": 1.9, "mean_Å": 1.96}, "Si": {"count": 1, "shortest_Å": 2.6, "mean_Å": 2.6}}, "charge_e": 2.38, "volume_Å³": 4.9, "moment_μB": 0.0}, "at_the_start": {"neighbours": {"Hf": {"count": 5, "shortest_Å": 3.23, "mean_Å": 3.29}, "N": {"count": 3, "shortest_Å": 1.84, "mean_Å": 1.9}, "Si": {"count": 1, "shortest_Å": 2.64, "mean_Å": 2.64}}, "charge_e": 2.42, "volume_Å³": 4.7, "moment_μB": 0.0, "atoms_near": "N -1.79 0.18 0.41; N 0.55 -1.81 0.35; N 0.34 1.21 -1.46; Si 1.27 1.63 1.64; N 2.40 -0.77 -1.60; Si 0.20 -0.02 3.19; Hf -2.18 0.68 2.28; Hf 1.31 2.85 -0.84; Hf 1.26 0.31 -3.02; Hf -2.96 -1.50 0.14; Hf 2.60 -2.11 -0.01; N -1.97 -2.57 -1.28"}, "at_the_top": {"neighbours": {"Hf": {"count": 2, "shortest_Å": 2.78, "mean_Å": 2.94}, "N": {"count": 2, "shortest_Å": 1.77, "mean_Å": 1.8}, "Si": {"count": 1, "shortest_Å": 2.58, "mean_Å": 2.58}}, "charge_e": 2.34, "volume_Å³": 6.0, "moment_μB": 0.0, "cell's_moment_μB": 0.6, "atoms_near": "N -1.25 -1.11 0.60; N 1.03 0.09 -1.51; Si 1.86 -0.14 1.78; N 0.76 2.58 0.05; Hf 2.30 1.42 -0.63; Hf -1.42 -0.92 2.61; N -2.22 2.23 0.98; N -2.63 1.04 -1.72; Hf 2.02 -1.26 -2.68"}, "moving_most_across_the_top": "the guest", "at_the_end": {"neighbours": {"Hf": {"count": 6, "shortest_Å": 3.0, "mean_Å": 3.18}, "N": {"count": 4, "shortest_Å": 1.86, "mean_Å": 1.95}}, "charge_e": 2.48, "volume_Å³": 4.3, "moment_μB": 0.0}, "jump_Å": 3.26, "neighbours_left_behind": 7, "other_atoms_that_moved_over_1_Å": ["Hf 1.3", "N 1.1"], "band": [[0.0, 0.0], [0.4, 0.46], [1.1, 0.81], [1.8, 0.93], [2.4, 0.64], [2.8, 0.18], [2.9, -0.06], [3.1, -0.37], [3.3, -0.54]], "moved_with_spin": false, "rise_in_the_cell's_pressure_from_start_to_top_GPa": 0.3, "estimated_change_at_a_relaxed_volume_eV": {"barrier": -0.01}}, "notes_on_the_results": {"doubts": ["At the end, a host atom lies over 1 Å from its place in the hop of the host's own atom."]}}, {"hop": 4, "cell": 3, "between_sites_of": "Hf", "no_binding": "The guest's places with and without the vacancy are 1.2 Å apart, so the difference between two sites might count as binding.", "doubts": ["Some of these results are doubtful; see the notes after them."], "barrier_eV": {"r²SCAN": 0.24, "PBEsol": 0.36, "RPBE": 0.25}, "end_over_start_eV": {"r²SCAN": 0.24, "PBEsol": 0.37, "RPBE": 0.25}, "substitution_energy_eV": {"r²SCAN": 1.55, "PBEsol": 1.77, "RPBE": 1.37}, "barrier_of_the_host's_own_atom_eV": {"r²SCAN": 1.84, "PBEsol": 1.82, "RPBE": 1.55}, "vacancy's_formation_energy_with_no_guest_eV": {"r²SCAN": 2.15, "PBEsol": 2.54, "RPBE": 1.77}, "log10_of_the_hop's_rate_per_s": {"100 °C": {"r²SCAN": 9.7, "PBEsol": 8.0, "RPBE": 9.6, "spread": 1.7}, "400 °C": {"r²SCAN": 11.4, "PBEsol": 10.4, "RPBE": 11.3, "spread": 1.0}}, "in_r²SCAN": {"with_no_vacancy": {"distance_from_the_site_Å": 0.5, "neighbours": {"Hf": {"count": 8, "shortest_Å": 2.87, "mean_Å": 3.17}, "N": {"count": 4, "shortest_Å": 1.85, "mean_Å": 1.92}}, "charge_e": 2.48, "volume_Å³": 4.0, "moment_μB": 0.0}, "at_the_start": {"neighbours": {"Hf": {"count": 5, "shortest_Å": 2.91, "mean_Å": 3.05}, "N": {"count": 4, "shortest_Å": 1.91, "mean_Å": 1.99}}, "charge_e": 2.49, "volume_Å³": 4.2, "moment_μB": 0.0, "atoms_near": "N 0.38 0.79 -1.69; N 0.59 -1.74 -0.71; N -1.97 0.35 -0.29; N 1.69 -0.15 1.19; N -0.15 1.75 1.76; N -0.70 -1.54 2.23; Hf 1.95 -0.63 -2.07; Hf 0.50 0.07 2.93; Hf 2.03 -2.21 0.74; Hf -2.05 2.06 1.10; Hf -1.74 0.85 -2.52; N -2.00 -2.67 -0.36"}, "at_the_top": {"neighbours": {"Hf": {"count": 5, "shortest_Å": 3.01, "mean_Å": 3.12}, "N": {"count": 4, "shortest_Å": 1.88, "mean_Å": 2.01}}, "charge_e": 2.43, "volume_Å³": 4.5, "moment_μB": 0.0, "cell's_moment_μB": 0.3, "atoms_near": "N -1.28 0.38 1.32; N 0.44 -1.66 0.83; N -0.87 -0.53 -1.69; N 2.17 0.49 0.41; Si -0.10 2.61 -1.14; Hf -0.85 -1.48 2.49; Hf 0.11 0.83 -2.90; Hf 2.30 -1.08 1.75; Hf 0.35 -2.15 -2.24; Hf -3.24 0.52 0.62; N 1.78 -0.42 -2.82; Hf 3.23 0.18 -1.43"}, "moving_most_across_the_top": "the guest", "at_the_end": {"neighbours": {"Hf": {"count": 5, "shortest_Å": 3.01, "mean_Å": 3.12}, "N": {"count": 4, "shortest_Å": 1.88, "mean_Å": 1.98}}, "charge_e": 2.44, "volume_Å³": 4.4, "moment_μB": 0.0}, "jump_Å": 2.17, "neighbours_left_behind": 4, "other_atoms_that_moved_over_1_Å": ["N 1.0"], "band": [[0.0, 0.0], [0.5, 0.14], [1.0, 0.19], [1.6, -0.13], [1.7, -0.07], [1.8, 0.12], [2.1, 0.27], [2.2, 0.27]], "band's_warnings": ["neb_end_point"], "moved_with_spin": false, "rise_in_the_cell's_pressure_from_start_to_top_GPa": -0.3, "estimated_change_at_a_relaxed_volume_eV": {"barrier": -0.01}}, "notes_on_the_results": {"doubts": ["The end lies under 0.05 eV below the top, on the band or in the single points, so the guest may fall straight back."]}}], "run_times": ["r²SCAN relaxations and elastic bands in our DFT code, for a hop into a vacancy, 3 runs (111 atoms): 30 to 61 s each on one H200.", "searches for lower electronic states, and single points in r²SCAN, PBEsol and RPBE, in our DFT code, 8 runs (111 atoms): 43 to 157 s each on one H200.", "a search for paths on the learned potential PET-MAD-S 1.6, 4 runs (111 atoms): 436 to 1,063 s each on 4 vCPUs (AMD EPYC).", "r²SCAN relaxations and elastic bands in our DFT code, for a hop into a vacancy, 4 runs (111 atoms): 207 to 1,035 s each on 16 vCPUs (AMD EPYC, Intel Xeon).", "r²SCAN relaxations in our DFT code, of a guest on the host's site, 4 runs (112 atoms): 208 to 378 s each on 8 vCPUs (AMD EPYC).", "searches for lower electronic states, and single points in r²SCAN, PBEsol and RPBE, in our DFT code, 4 runs (112 atoms): 1,202 to 2,215 s each on 16 vCPUs (AMD EPYC).", "r²SCAN relaxations and elastic bands in our DFT code, for a hop into a vacancy (111 atoms): 57 s on one H100.", "r²SCAN relaxation of an element's crystal in our DFT code, 2 runs (1 to 2 atoms): 6 to 15 s each on 8 vCPUs (AMD EPYC).", "PBEsol relaxation of an element's crystal in our DFT code, 2 runs (1 to 2 atoms): 5 to 10 s each on 8 vCPUs (AMD EPYC).", "RPBE relaxation of an element's crystal in our DFT code, 2 runs (1 to 2 atoms): 6 to 11 s each on 8 vCPUs (AMD EPYC).", "searches for lower electronic states, and single points in r²SCAN, PBEsol and RPBE, in our DFT code, 3 runs (112 atoms): 42 to 48 s each on one H100."]}